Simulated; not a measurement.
{"formula": "Ba4P2S", "space_group": "Fd-3m", "property": "electronic permittivity and Born charges", "method": {"name": "HSE06 perturbation theory, with the ions held, on the structure from r²SCAN+rVV10", "program": "dft", "known_error": "In our tests of HSE06 on 19 crystals without moments, the electronic permittivity was typically 2% from the measured one, and at worst 35% too low."}, "notes": ["The indices and the reflectance, at normal incidence, hold well below the gap and above the vibrations, and the polarisability is by Clausius and Mossotti's relation.", "Tensors have x along a and y in the plane of a and b, and a Born tensor is that of the atom at its site's listed position, with a row for each direction of the field.", "The structure's stability wasn't tested in HSE06.", "The remaining notes are on the crystal's structure and ground state.", "The gap in r²SCAN+rVV10 is typically 20 to 30% too narrow, by our tests."], "caution": "Some of these results are doubtful; see the notes after them.", "values": {"electronic_permittivity": 4.72, "refractive_index": 2.17, "principal_refractive_indices": [2.173, 2.173, 2.173], "birefringence": 0.0, "reflectance_below_the_gap": 0.137, "electronic_polarisability_Å3_per_formula_unit": 38.7, "electronic_permittivity_tensor": [[4.72, 0, 0], [0, 4.72, 0], [0, 0, 4.72]], "born_charges_e": [{"site": "Ba", "mean": 2.06, "tensor": [[2.06, 0.15, 0.15], [0.15, 2.06, 0.15], [0.15, 0.15, 2.06]]}, {"site": "P", "mean": -2.84, "tensor": [[-2.84, -0.31, -0.31], [-0.31, -2.84, -0.31], [-0.31, -0.31, -2.84]]}, {"site": "S", "mean": -2.55}]}, "structure": {"origin_choice": 2, "cell": {"a": 13.28}, "sites": [["Ba", "32e", 0.2395, 0.2395, 0.2395], ["P", "16c", 0, 0, 0], ["S", "8b", 0.375, 0.375, 0.375]], "relaxed_in": "r²SCAN+rVV10", "starting_structure": "a calculated one from the Alexandria database"}, "ground_state": {"method": "r²SCAN+rVV10", "program": "dft", "energy_above_hull_meV_per_atom": 153, "magnetic_order": "none"}, "notes_on_the_results": {"notes": ["Where the gap without exact exchange is narrow or closed, as it is here, HSE06's electronic permittivity can be far off.", "The remaining notes are on the crystal's structure and ground state.", "The crystal lies 153 meV per atom above another structure of this formula, one from our own calculations in space group I-42d."]}, "run_times": {"this_property": ["HSE06 single point (14 atoms, 16 k-points): 15 s on 16 vCPUs (Intel Xeon).", "HSE06 DFPT permittivity and Born charges with their ground state (14 atoms, 16 k-points, further k-points of its own for the field's response): 34 s on 32 vCPUs (AMD EPYC).", "Together these used 22 vCPU-minutes."]}}